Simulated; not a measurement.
{"title": "Electromigration barriers: the Rh vacancy on RhAl(110)", "crystal": {"formula": "RhAl", "structure": "CsCl type", "space group": "Pm-3m (221)", "r²SCAN conventional cell's edges in Å, and its angles": [2.978, 2.978, 2.978, 90.0, 90.0, 90.0]}, "face": "An ideal cut, bare and relaxed, with no search for a reconstruction or segregation. It has Al and Rh outermost. Of the 5 densest lattice planes that were compared, this has the lowest r²SCAN surface energy, as the mean of a cut's two sides.", "method": "Plane-wave PAW DFT, in a periodic slab of 80 atoms, 8.5 Å thick, with its lowest layers held, about 15 Å of vacuum and a dipole correction, at the perfect crystal's lattice at 0 K, with no spin–orbit coupling or zero-point energy. The learned potential PET-MAD proposed the starting structures, and gives none of the values. Structures and vibrations are r²SCAN's, without spin, with 0.25 eV of Gaussian smearing and k-points about 0.20 Å⁻¹ apart. Energies are single points on an interpolated mesh that is twice as fine, extrapolated from 0.15 eV of smearing to none, each with a search for lower electronic and magnetic states at 0.30 Å⁻¹. PBEsol and RPBE take those structures, scaled to their own volumes of the crystal. The smooth cutoff's middle is 450 eV in r²SCAN and 360 eV in the others. The vibrations of the saddle of hop 3 were run separately, in 4 minutes on an H100, and aren't among its listed runs.", "lab_check": "This method missed its lab check. The main method differed from 11 measured barriers of a metal's own adatom, on faces of Al, Cu, Ir, Rh and W, by 22% on average (9 too high), and gave no value for 1 more. Our limit for passing is 20%. Vacancies, formation energies and compounds' faces are unchecked.", "our_tests": "In r²SCAN, on pure metals, larger slabs moved 47 defects' easiest barriers on average by 5% of their mean size (0.29 eV at most, and 8 by over 10%), their formation energies by 10% (0.22 eV, and 22), and 39 activation energies by 4% (0.28 eV, and 7). Denser k-points moved barriers and activation energies by under 1% on average, and δD's prefactor by up to twofold. Compounds' faces weren't tested so. A search can miss a lower form or route. ", "about": "As this defect travels it carries 1 Rh atom the other way. A migration barrier is the highest saddle of the lowest route found on which the defect advances without end, over the lowest form that has the same atoms, which needn't lie on that route. How much it carries depends on its number too, so the activation energy adds its formation energy, with atoms taken from or given to the bulk. That is an effective energy at 300 °C, with the chemical potentials that the bulk's single defects set at the exact composition. δD is its number per area in equilibrium, with its vibrations' entropy, times its diffusion coefficient and an atom's volume, on a terrace with no steps or thermal expansion. Neither δD nor the activation energy is given where it forms for under 0.15 eV in this slab, since a face with so cheap a defect wouldn't stay as it was cut. Rates are from classical harmonic transition-state theory, with the forms in equilibrium with each other, and are poor for barriers under about 0.15 eV. All methods use r²SCAN's vibrations of all the free atoms, in which any mode under 0.7 THz counts as that, but for a saddle's unstable one. Diffusion is that of a walk on the listed hops. A hop with no prefactor of its own takes that of r²SCAN's limiting one, and a form with no vibrations of its own takes the entropy of r²SCAN's lowest. The walk's count of parallel paths can be threefold off. The temperatures stand for a working chip, an accelerated test and the hottest step in making its wiring, at zero pressure. The current's force isn't calculated here. Lengths are in Å, volumes in Å³, charges in e and moments in μB. Bader charges are rough, and are left out where the program found their basins unstable.", "search": {"about": "The potential tried hops of near atoms of either element into an empty site, and of two in a chain where one alone fell back. The defect had to stay within about 5 Å across, with at most three further misplaced atoms or empty sites, and no deeper than 1.6 Å. It sought no saddle over 7 eV. r²SCAN screened the likely hops by single points, and refined the lowest routes by climbing-image elastic bands.", "on the potential": {"forms": 6, "elastic bands": 38}, "in r²SCAN": {"single points": 8, "relaxations": 4, "elastic bands": 5}}, "supercell": [[5.9571, -8.4246, 0.0], [5.9571, 8.4246, 0.0], [0.0, 0.0, 23.0]], "top layers of the clean face, in r²SCAN": {"Al": {"mean Bader charge": 1.69}, "Rh": {"mean Bader charge": -2.01}}, "forms, with energies over each method's lowest": [{"form": 1, "energy, eV": {"r²SCAN": 0.0, "PBEsol": 0.0, "RPBE": 0.0}, "in r²SCAN": {"parts": [{"part": "Rh vacancy", "site's depth under the top": 0.2, "neighbours": {"Al": "2 at 2.40, 4 at 2.62", "Rh": "2 at 2.92, 2 at 3.01"}, "neighbours in the perfect cell": {"Al": "2 at 2.48, 4 at 2.58", "Rh": "2 at 2.94, 2 at 2.98"}, "neighbours' mean Bader charges": {"Al": 1.76, "Rh": -2.26}}], "structure": {"elements, in order": "Al16Rh16Al24Rh23", "positions": [[1.4893, 2.1061, 6.5], [1.4893, 0.0, 8.6061], [4.4678, -2.1061, 6.5], [4.4678, -4.2123, 8.6061], [4.4678, 2.1061, 6.5], [4.4678, 0.0, 8.6061], [4.4678, 6.3184, 6.5], [4.4678, 4.2123, 8.6061], [7.4464, -2.1061, 6.5], [7.4464, -4.2123, 8.6061], [7.4464, 2.1061, 6.5], [7.4464, 0.0, 8.6061], [1.4893, -2.1061, 6.5], [7.4464, 4.2123, 8.6061], [4.4678, -6.3184, 6.5], [10.4249, 0.0, 8.6061], [0.0, 0.0, 6.5], [5.9571, -6.3184, 8.6061], [2.9785, -4.2123, 6.5], [2.9785, -2.1061, 8.6061], [2.9785, 0.0, 6.5], [2.9785, 2.1061, 8.6061], [2.9785, 4.2123, 6.5], [8.9356, -2.1061, 8.6061], [5.9571, -4.2123, 6.5], [5.9571, -2.1061, 8.6061], [5.9571, 0.0, 6.5], [5.9571, 2.1061, 8.6061], [5.9571, 4.2123, 6.5], [5.9571, 6.3184, 8.6061], [8.9356, 0.0, 6.5], [8.9356, 2.1061, 8.6061], [1.4868, 2.1036, 10.7045], [1.4533, 0.0, 12.9131], [1.5412, 2.1132, 14.9217], [4.4683, -2.1039, 10.7006], [4.4701, -4.2087, 12.8293], [4.4947, -2.1276, 14.9983], [4.4682, 2.104, 10.7006], [4.4736, 0.0001, 12.8239], [4.4947, 2.1279, 14.9982], [4.4703, 6.3211, 10.7044], [4.47, 4.2088, 12.8293], [4.4158, 6.3115, 14.9217], [7.4457, -2.1039, 10.7006], [7.444, -4.2087, 12.8292], [7.4191, -2.1273, 14.9983], [7.4458, 2.104, 10.7006], [7.4403, 0.0, 12.8241], [7.4192, 2.1276, 14.9983], [1.4868, -2.1035, 10.7045], [7.444, 4.2089, 12.8292], [1.5412, -2.113, 14.9216], [4.4702, -6.321, 10.7044], [10.4608, 0.0, 12.9131], [4.4157, -6.3111, 14.9216], [0.0, 0.0001, 10.7204], [5.9571, -6.3456, 12.7786], [2.9785, -4.2122, 10.703], [2.9757, -2.0997, 12.7662], [2.9782, -4.212, 14.8227], [2.9756, 0.0001, 10.7051], [2.9754, 2.0998, 12.7664], [3.0142, 0.0001, 14.8132], [2.9785, 4.2123, 10.7031], [8.9385, -2.0998, 12.7662], [2.9783, 4.2124, 14.8227], [5.957, -4.2051, 10.6943], [5.9569, -2.1097, 12.7748], [5.9572, -4.2664, 14.821], [5.957, 0.0001, 10.6978], [5.957, 2.1098, 12.7748], [5.9568, 0.0001, 14.8194], [5.957, 4.2052, 10.6943], [5.9568, 6.3456, 12.7787], [5.9572, 4.2667, 14.8211], [8.9385, 0.0, 10.7051], [8.9384, 2.0999, 12.7663], [8.9, 0.0001, 14.8132]]}}}, {"form": 2, "energy, eV": {"r²SCAN": 1.37, "PBEsol": 1.46, "RPBE": 1.21}, "in r²SCAN": {"parts": [{"part": "Al vacancy", "site's depth under the top": 0.0}, {"part": "Al on Rh's site", "site's depth under the top": 0.2}], "the parts' distances from each other, from an antisite's lattice site": [2.58]}}, {"form": 3, "energy, eV": {"r²SCAN": 2.45, "PBEsol": 2.42, "RPBE": 2.18}, "in r²SCAN": {"parts": [{"part": "Rh vacancy", "site's depth under the top": 0.2}, {"part": "Al on Rh's site", "site's depth under the top": 0.2}, {"part": "Rh on Al's site", "site's depth under the top": 0.0}], "the parts' distances from each other, from an antisite's lattice site": [4.21, 2.58, 2.58]}}], "hops, with energies likewise": [{"hop": 1, "from form": 2, "to form": 1, "moves": ["Al goes 2.36 Å, from Rh's site to Al's site"], "saddle, eV": {"r²SCAN": 1.41, "PBEsol": 1.45, "RPBE": 1.23}}, {"hop": 2, "from form": 1, "to form": 1, "moves": ["Rh goes 3.05 Å, from Rh's site to Rh's site"], "saddle, eV": {"r²SCAN": 2.18, "PBEsol": 2.17, "RPBE": 1.93}, "r²SCAN Vineyard prefactor from form 1, THz": 21.0}, {"hop": 3, "from form": 3, "to form": 3, "moves": ["Al goes 2.21 Å, from Al's site to Rh's site", "Al goes 2.21 Å, from Rh's site to Al's site"], "saddle, eV": {"r²SCAN": 2.8, "PBEsol": 2.69, "RPBE": 2.46}, "r²SCAN Vineyard prefactor from form 1, THz": 68.0}, {"hop": 4, "from form": 3, "to form": 1, "moves": ["Al goes 2.51 Å, from Rh's site to Al's site", "Rh goes 2.33 Å, from Al's site to Rh's site"], "saddle, eV": {"r²SCAN": 2.81, "PBEsol": 2.83, "RPBE": 2.49}, "r²SCAN Vineyard prefactor from form 1, THz": 47.0}], "directions": {"along [001]": {"the hops in one period of r²SCAN's route, each in some orientation and sense": [2], "limiting hop": {"r²SCAN": 2, "PBEsol": 2, "RPBE": 2}, "migration barrier, eV": {"r²SCAN": 2.18, "PBEsol": 2.17, "RPBE": 1.93, "spread": "0.25 eV, or 12% of their mean size"}, "activation energy, with its formation, eV": {"r²SCAN": 3.16, "PBEsol": 3.16, "RPBE": 2.86, "spread": "0.30 eV, or 10% of their mean size"}, "rates": {"r²SCAN unstable mode, i THz": 3.1, "r²SCAN Vineyard prefactor from form 1, in the fixed cell, THz": 21.0, "log10 of the passages over one such saddle each way, per second, over the number of defects in the lowest form": {"100 °C": {"r²SCAN": -16.1, "PBEsol": -15.9, "RPBE": -12.8, "spread": 3.3}, "300 °C": {"r²SCAN": -5.8, "PBEsol": -5.7, "RPBE": -3.7, "spread": 2.1}, "400 °C": {"r²SCAN": -3.0, "PBEsol": -2.9, "RPBE": -1.1, "spread": 1.9}}}, "log10 of the defect's own diffusion coefficient at 300 °C, in cm²/s": {"r²SCAN": -20.9, "PBEsol": -20.8, "RPBE": -18.7}, "log10 of δD, in cm³/s": {"100 °C": {"r²SCAN": -52.6, "PBEsol": -52.6, "RPBE": -48.6, "spread": 4.0}, "300 °C": {"r²SCAN": -37.8, "PBEsol": -37.8, "RPBE": -35.1, "spread": 2.7}, "400 °C": {"r²SCAN": -33.6, "PBEsol": -33.6, "RPBE": -31.4, "spread": 2.2}}, "limiting saddle, in r²SCAN": {"moving atoms": [{"element": "Rh", "off the straight line": 0.03, "neighbours": {"Al": "1 at 2.25, 2 at 2.40"}, "Bader charge": -1.51}], "structure": {"elements, in order": "Al16Rh16Al24Rh23", "positions": [[1.4893, 2.1061, 6.5], [1.4893, 0.0, 8.6061], [4.4678, -2.1061, 6.5], [4.4678, -4.2123, 8.6061], [4.4678, 2.1061, 6.5], [4.4678, 0.0, 8.6061], [4.4678, 6.3184, 6.5], [4.4678, 4.2123, 8.6061], [7.4464, -2.1061, 6.5], [7.4464, -4.2123, 8.6061], [7.4464, 2.1061, 6.5], [7.4464, 0.0, 8.6061], [1.4893, -2.1061, 6.5], [7.4464, 4.2123, 8.6061], [4.4678, -6.3184, 6.5], [10.4249, 0.0, 8.6061], [0.0, 0.0, 6.5], [5.9571, -6.3184, 8.6061], [2.9785, -4.2123, 6.5], [2.9785, -2.1061, 8.6061], [2.9785, 0.0, 6.5], [2.9785, 2.1061, 8.6061], [2.9785, 4.2123, 6.5], [8.9356, -2.1061, 8.6061], [5.9571, -4.2123, 6.5], [5.9571, -2.1061, 8.6061], [5.9571, 0.0, 6.5], [5.9571, 2.1061, 8.6061], [5.9571, 4.2123, 6.5], [5.9571, 6.3184, 8.6061], [8.9356, 0.0, 6.5], [8.9356, 2.1061, 8.6061], [1.4893, 2.1206, 10.7007], [1.4892, 0.0, 12.5878], [1.4892, 2.3904, 15.0684], [4.4623, -2.109, 10.7197], [4.4678, -4.2123, 12.8117], [4.446, -2.0692, 14.9616], [4.4623, 2.109, 10.7197], [4.4097, 0.0, 12.9096], [4.446, 2.0692, 14.9616], [4.4733, 6.3155, 10.7197], [4.4678, 4.2123, 12.8117], [4.4895, 6.3553, 14.9616], [7.4463, -2.0959, 10.7084], [7.4463, -4.1769, 12.8547], [7.4463, -2.1129, 15.0023], [7.4463, 2.0959, 10.7085], [7.4463, 0.0, 12.8211], [7.4463, 2.1129, 15.0023], [1.4892, -2.1206, 10.7007], [7.4463, 4.1769, 12.8547], [1.4893, -2.3904, 15.0684], [4.4733, -6.3156, 10.7197], [10.483, 0.0, 12.9096], [4.4895, -6.3554, 14.9616], [-0.0257, 0.0, 10.6774], [5.9813, -6.3436, 12.8259], [2.9754, -4.2155, 10.708], [2.9543, -2.081, 12.8259], [3.0295, -4.2585, 14.8333], [3.0043, 0.0, 10.6774], [2.9543, 2.081, 12.8259], [1.4893, 0.0, 14.8386], [2.9755, 4.2155, 10.708], [8.9505, -2.0854, 12.7804], [3.0295, 4.2585, 14.8333], [5.9602, -4.2091, 10.708], [5.9422, -2.0854, 12.7804], [5.906, -4.1661, 14.8333], [5.9514, 0.0, 10.7012], [5.9422, 2.0853, 12.7804], [5.9572, 0.0, 14.8176], [5.9602, 4.2091, 10.708], [5.9813, 6.3436, 12.8259], [5.906, 4.1661, 14.8333], [8.9413, 0.0, 10.7012], [8.9505, 2.0853, 12.7804], [8.9355, 0.0, 14.8176]]}}}, "across [001]": {"the hops in one period of r²SCAN's route, each in some orientation and sense": [4, 4, 3], "limiting hop": {"r²SCAN": 4, "PBEsol": 4, "RPBE": 4}, "migration barrier, eV": {"r²SCAN": 2.81, "PBEsol": 2.83, "RPBE": 2.49, "spread": "0.34 eV, or 13% of their mean size"}, "activation energy, with its formation, eV": {"r²SCAN": 3.79, "PBEsol": 3.83, "RPBE": 3.42, "spread": "0.41 eV, or 11% of their mean size"}, "rates": {"r²SCAN unstable mode, i THz": 2.1, "r²SCAN Vineyard prefactor from form 1, in the fixed cell, THz": 47.0, "log10 of the passages over one such saddle each way, per second, over the number of defects in the lowest form": {"100 °C": {"r²SCAN": -24.3, "PBEsol": -24.6, "RPBE": -20.0, "spread": 4.6}, "300 °C": {"r²SCAN": -11.1, "PBEsol": -11.2, "RPBE": -8.2, "spread": 3.0}, "400 °C": {"r²SCAN": -7.4, "PBEsol": -7.5, "RPBE": -5.0, "spread": 2.5}}}, "log10 of the defect's own diffusion coefficient at 300 °C, in cm²/s": {"r²SCAN": -25.9, "PBEsol": -26.0, "RPBE": -23.1}, "log10 of δD, in cm³/s": {"100 °C": {"r²SCAN": -60.7, "PBEsol": -61.0, "RPBE": -55.6, "spread": 5.4}, "300 °C": {"r²SCAN": -42.8, "PBEsol": -43.0, "RPBE": -39.5, "spread": 3.5}, "400 °C": {"r²SCAN": -37.9, "PBEsol": -38.0, "RPBE": -35.0, "spread": 3.0}}, "limiting saddle, in r²SCAN": {"moving atoms": [{"element": "Al", "off the straight line": 0.09, "neighbours": {"Rh": "1 at 2.44, 1 at 2.60, 1 at 2.79, 1 at 3.19", "Al": "1 at 2.63, 1 at 2.70, 1 at 2.86, 1 at 2.94, 1 at 3.13"}, "Bader charge": 1.28}, {"element": "Rh", "off the straight line": 0.19, "neighbours": {"Al": "1 at 2.43, 1 at 2.44, 1 at 2.63", "Rh": "1 at 2.66, 1 at 2.76"}, "Bader charge": -1.34}], "structure": {"elements, in order": "Al16Rh16Al24Rh23", "positions": [[1.4893, 2.1061, 6.5], [1.4893, 0.0, 8.6061], [4.4678, -2.1061, 6.5], [4.4678, -4.2123, 8.6061], [4.4678, 2.1061, 6.5], [4.4678, 0.0, 8.6061], [4.4678, 6.3184, 6.5], [4.4678, 4.2123, 8.6061], [7.4464, -2.1061, 6.5], [7.4464, -4.2123, 8.6061], [7.4464, 2.1061, 6.5], [7.4464, 0.0, 8.6061], [1.4893, -2.1061, 6.5], [7.4464, 4.2123, 8.6061], [4.4678, -6.3184, 6.5], [10.4249, 0.0, 8.6061], [0.0, 0.0, 6.5], [5.9571, -6.3184, 8.6061], [2.9785, -4.2123, 6.5], [2.9785, -2.1061, 8.6061], [2.9785, 0.0, 6.5], [2.9785, 2.1061, 8.6061], [2.9785, 4.2123, 6.5], [8.9356, -2.1061, 8.6061], [5.9571, -4.2123, 6.5], [5.9571, -2.1061, 8.6061], [5.9571, 0.0, 6.5], [5.9571, 2.1061, 8.6061], [5.9571, 4.2123, 6.5], [5.9571, 6.3184, 8.6061], [8.9356, 0.0, 6.5], [8.9356, 2.1061, 8.6061], [1.489, 2.1094, 10.7102], [1.5246, -0.0225, 12.7461], [0.295, 0.5043, 15.0923], [4.484, -2.1074, 10.7092], [4.5407, -4.2273, 12.9297], [4.3693, -1.9959, 14.9277], [4.4459, 2.1107, 10.7362], [4.4615, 0.0183, 12.8428], [4.4623, 2.1222, 14.9565], [4.4619, 6.3081, 10.6903], [4.471, 4.2015, 12.816], [4.5073, 6.3323, 14.9474], [7.4354, -2.1073, 10.7149], [7.3952, -4.2559, 12.9574], [7.5142, -2.0521, 14.9317], [7.449, 2.1083, 10.7067], [7.4676, 0.0107, 12.851], [7.4354, 2.1231, 14.9963], [1.493, -2.1157, 10.6853], [7.4424, 4.2105, 12.8076], [1.467, -2.0966, 14.9691], [4.4735, -6.3161, 10.7076], [10.4298, -0.0189, 12.8101], [4.3159, -6.1359, 15.0166], [-0.0061, -0.0175, 10.6702], [5.9595, -6.4367, 12.7482], [2.9887, -4.2115, 10.7123], [2.9843, -2.0944, 12.7596], [2.9331, -4.1314, 14.806], [2.9915, -0.0009, 10.684], [2.9503, 2.1128, 12.8125], [2.8389, 0.0409, 14.831], [2.9659, 4.2155, 10.711], [8.9368, -2.1055, 12.7677], [3.0582, 4.312, 14.8317], [5.9591, -4.2057, 10.7326], [5.9571, -2.1242, 12.8082], [6.6588, -5.5126, 15.1441], [5.9584, 0.0125, 10.7005], [5.966, 2.0993, 12.7876], [5.9675, -0.0209, 14.8333], [5.9557, 4.1979, 10.689], [5.9598, 6.3354, 12.755], [5.9731, 4.2459, 14.8029], [8.9281, -0.0006, 10.7019], [8.9521, 2.119, 12.788], [9.0694, 0.0336, 14.8377]]}}}}, "for reference, copper's vacancy on (111), calculated alike": {"migration barrier, eV": {"r²SCAN": 0.74, "PBEsol": 0.75, "RPBE": 0.63}, "activation energy, with its formation, eV": {"r²SCAN": 1.61, "PBEsol": 1.68, "RPBE": 1.35}}, "run_times": ["r²SCAN relaxation of the crystal, and its stresses in each functional, in the DFT code (2 atoms): 15 s on 16 vCPUs (AMD EPYC).", "r²SCAN relaxation of the clean face in the DFT code (10 atoms): 7 s on 16 vCPUs (AMD EPYC).", "r²SCAN relaxation, 4 runs (79 to 80 atoms): 32 to 68 s each on 16 vCPUs (AMD EPYC).", "r²SCAN single point, with a search for lower electronic states, in the DFT code, 8 runs (79 to 80 atoms): 18 to 24 s each on one H200.", "PBEsol single point, with a search for lower electronic states, in the DFT code, 8 runs (79 to 80 atoms): 11 to 21 s each on one H200.", "RPBE single point, with a search for lower electronic states, in the DFT code, 8 runs (79 to 80 atoms): 11 to 20 s each on one H200.", "r²SCAN vibrations in the DFT code (80 atoms): 25 s on one H100.", "search for forms and paths on a learned potential (79 atoms): 382 s on 16 vCPUs (AMD EPYC).", "r²SCAN single points on proposed structures in the DFT code, 2 runs (79 atoms): 13 to 18 s each on one H200.", "r²SCAN climbing-image elastic band in the DFT code, 5 runs (79 atoms): 21 to 33 s each on one H200.", "r²SCAN relaxation (79 atoms): 11 s on one H200.", "r²SCAN vibrations in the DFT code, 3 runs (79 atoms): 93 to 300 s each on one H200."]}